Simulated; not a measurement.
{"material": "Bi(0001) on Li₂CO₃(001) (zabuyelite structure)", "family": "metal films on oxides and halides", "design": {"metal": "Bi(0001)", "substrate": "Li2CO3(001)"}, "interface": "Bi(0001) on Li₂CO₃(001) (zabuyelite structure)", "metal_structure": "α-arsenic", "model": "A clean film on a clean face, at 0 K. It is strained to a common cell with at least six of its atoms to a layer, and never to a smaller one or a multiple of that, even where the two lattices match, so it usually meets the face at many different sites. The work of adhesion is the work to part them, or twice the metal's surface energy if that is less. The contact angle follows from it by the Young–Dupré equation.", "method": "r²SCAN+rVV10 with PAW, in the DFT code. The learned potential PET-MAD searched for the face's reconstruction and the film's placing, and DFT relaxed the lowest that it found, with the ceramic's lower half held and the film's outer layers rigid. There is no dipole correction. Each material's crystal, the ceramic's surface energy and the metal's were calculated once beforehand, and aren't among this design's timed runs. The crystals are from the DFT code, and a surface energy whose method isn't given above is from the DFT code.", "check_against_measurements": {"summary": "The work of adhesion was compared with published wetting, mostly read at second hand (Harding 1970, Ogino 1973, Li 1992, Gladkikh 2015, and others). Nearly all is of liquid drops, whose works were divided by 0.78, the median ratio of the liquids' measured tensions to the calculated surface energies. On 46 pairs, changes were 0.73 J/m² off, against 0.84 for predicting none, but changes of substrate alone were no better than predicting none, and Fe, Co and Ni on silica came out about 1 J/m² too low. So the least change is supported only for a change of metal. A single contact angle, fitted to all pairs, does better, at 0.60. Pairs that reacted in the laboratory were left out, though some are allowed here, such as Ti on MgO. The angle was not scored, and the height and the barrier are unchecked. Three pairs that were found later, on Y₂O₃ and BaTiO₃, were missed by 0.4 to 0.6 J/m², and leave those figures nearly as they are. Only 16 of the listed crystals were compared, so the rest are unchecked, as are films of Sb, Bi and compounds.", "properties": {"work of adhesion": {"bar": "missed, with an error in a change of 0.73 J/m² where at most 0.45 was allowed, and 73% of signs right where 80% were needed", "least_change_taken_as_resolved": "0.8 J/m²"}}, "failed": {"a work of adhesion's change between two substrates": "an error in a change of 0.68 J/m², against a bar of 0.45 and 0.60 for predicting no change"}}, "known_limit": "The work to part is the strained film's, while the metal's surface energy is the unstrained one. The contact angle, the cap on the work of adhesion and any interface energy therefore mix the two, and may be biased where the strain changes the film's area by over 5%, as it does in this cell. The size of that bias wasn't calculated.", "warnings": ["There is no spin–orbit coupling, which weakens the bonds of metallic bismuth, and lowers the conduction edge of a compound of lead or bismuth."], "work_of_adhesion_J_per_m2": 0.23, "work_to_part_J_per_m2": 0.23, "work_to_part_before_sides_relax_J_per_m2": 0.23, "work_to_part_by_PET_MAD_J_per_m2": 0.11, "given_back_as_sides_relax_J_per_m2": {"film": 0.0, "ceramic": 0.0}, "contact_angle_degrees": null, "metal_surface_energy_J_per_m2": 0.31, "ceramic_surface_energy_mean_of_both_faces_J_per_m2": 0.36, "first_layer_above_highest_ceramic_atom_angstrom": 3.15, "first_layer_to_nearest_ceramic_atom": {"Bi–Li": {"least_angstrom": 3.19, "mean_angstrom": 3.63, "film_atoms": 9, "film_atoms_near_the_least": 4, "near_means_within_angstrom": 0.35}, "Bi–O": {"least_angstrom": 3.34, "mean_angstrom": 3.57, "film_atoms": 9, "film_atoms_near_the_least": 7, "near_means_within_angstrom": 0.35}, "Bi–C": {"least_angstrom": 3.53, "mean_angstrom": 3.88, "film_atoms": 9, "film_atoms_near_the_least": 5, "near_means_within_angstrom": 0.35}}, "in_the_top_angstrom_of_a_cell_of_the_bare_face": "3 O, 2 Li and 1 C", "area_angstrom2": 144.2, "film_principal_strains": [-0.0322, -0.0643], "angle_as_laid_between_film_shortest_in_plane_bond_and_face_shortest_repeat_degrees": 19.2, "k_mesh": [3, 2, 1], "electron_barrier_with_HSE06_edges_eV": 3.4, "ceramic_HSE06_gap_on_its_mesh_eV": 7.2, "barrier_range_over_the_middle_atoms_eV": 0.06, "barrier_definition": "The bulk's HSE06 conduction edge, lined up on the electrostatic potential at the slab's middle atoms, less the slab's r²SCAN+rVV10 Fermi level. The range is the span of those atoms' line-ups. That span is between single sites of a thin, relaxed slab, and isn't the mean's error. In 173 test designs the innermost atoms alone moved the mean by at most about 0.25 eV.", "crystals": ["Li₂CO₃ is indexed in C2/c, with a = 8.307 Å, b = 4.961 Å, c = 6.047 Å, β = 114.2°, as DFT relaxed it. It started from the Crystallography Open Database's entry 9009642, which PET-MAD relaxed first.", "Bi is indexed in R-3m, with a = 4.521 Å, c = 12.034 Å, as DFT relaxed it. It started from the Crystallography Open Database's entry 9009658, which PET-MAD relaxed first."], "structure_relaxed_by_PET_MAD": {"cell_angstrom": [[9.427, 8.518, 0.0], [-12.219, 4.259, 0.0], [0.0, 0.0, 33.386]], "elements": ["Li", "Li", "Li", "Li", "Li", "Li", "Li", "O", "O", "O", "O", "O", "O", "O", "C", "C", "C", "C", "C", "C", "C", "O", "O", "O", "O", "O", "O", "O", "O", "O", "O", "O", "O", "O", "O", "Li", "Li", "Li", "Li", "Li", "Li", "Li", "Li", "Li", "Li", "Li", "Li", "Li", "Li", "O", "O", "O", "O", "O", "O", "O", "C", "C", "C", "C", "C", "C", "C", "O", "O", "O", "O", "O", "O", "O", "O", "O", "O", "O", "O", "O", "O", "Li", "Li", "Li", "Li", "Li", "Li", "Li", "Li", "Li", "Li", "Li", "Li", "Li", "Li", "O", "O", "O", "O", "O", "O", "O", "C", "C", "C", "C", "C", "C", "C", "O", "O", "O", "O", "O", "O", "O", "O", "O", "O", "O", "O", "O", "O", "Li", "Li", "Li", "Li", "Li", "Li", "Li", "Li", "Li", "Li", "Li", "Li", "Li", "Li", "O", "O", "O", "O", "O", "O", "O", "C", "C", "C", "C", "C", "C", "C", "O", "O", "O", "O", "O", "O", "O", "O", "O", "O", "O", "O", "O", "O", "Li", "Li", "Li", "Li", "Li", "Li", "Li", "Bi", "Bi", "Bi", "Bi", "Bi", "Bi", "Bi", "Bi", "Bi", "Bi", "Bi", "Bi", "Bi", "Bi", "Bi", "Bi", "Bi", "Bi", "Bi", "Bi", "Bi", "Bi", "Bi", "Bi", "Bi", "Bi", "Bi", "Bi", "Bi", "Bi", "Bi", "Bi", "Bi", "Bi", "Bi", "Bi", "Bi", "Bi", "Bi", "Bi", "Bi", "Bi", "Bi", "Bi", "Bi", "Bi", "Bi", "Bi", "Bi", "Bi", "Bi", "Bi", "Bi", "Bi"], "positions_angstrom": [[-4.203, 6.586, 5.521], [-1.909, 10.845, 5.521], [0.635, 6.586, 5.521], [-6.498, 2.327, 5.521], [-9.041, 6.586, 5.521], [5.472, 6.586, 5.521], [-1.66, 2.327, 5.521], [-4.88, 8.308, 5.5], [-2.585, 12.568, 5.5], [-0.042, 8.308, 5.5], [-7.174, 4.049, 5.5], [2.502, 4.049, 5.5], [4.796, 8.308, 5.5], [-2.336, 4.049, 5.5], [-6.591, 5.158, 5.733], [-4.296, 9.418, 5.733], [-1.753, 5.158, 5.733], [0.542, 9.418, 5.733], [0.791, 0.899, 5.733], [3.085, 5.158, 5.733], [5.38, 9.418, 5.733], [-2.393, 6.263, 5.687], [-0.099, 10.522, 5.687], [2.445, 6.263, 5.687], [-4.688, 2.003, 5.687], [-7.231, 6.263, 5.687], [-4.937, 10.522, 5.687], [0.15, 2.003, 5.687], [-5.324, 5.168, 6.04], [-3.03, 9.427, 6.04], [-0.486, 5.168, 6.04], [1.808, 9.427, 6.04], [-10.162, 5.168, 6.04], [4.352, 5.168, 6.04], [6.646, 9.427, 6.04], [-1.78, 7.97, 6.153], [-8.913, 3.711, 6.153], [3.058, 7.97, 6.153], [-4.075, 3.711, 6.153], [-6.618, 7.97, 6.153], [7.896, 7.97, 6.153], [0.763, 3.711, 6.153], [-5.063, 5.33, 8.017], [-2.769, 9.59, 8.017], [-0.225, 5.33, 8.017], [2.069, 9.59, 8.017], [-9.901, 5.33, 8.017], [4.613, 5.33, 8.017], [-2.52, 1.071, 8.017], [-1.497, 8.151, 8.146], [-8.629, 3.892, 8.146], [3.341, 8.151, 8.146], [-3.791, 3.892, 8.146], [-6.335, 8.151, 8.146], [8.179, 8.151, 8.146], [1.046, 3.892, 8.146], [-5.085, 8.139, 8.468], [-2.791, 12.398, 8.468], [-0.247, 8.139, 8.468], [-7.38, 3.88, 8.468], [2.296, 3.88, 8.468], [4.591, 8.139, 8.468], [-2.542, 3.88, 8.468], [-4.427, 7.048, 8.451], [-2.132, 11.307, 8.451], [0.411, 7.048, 8.451], [-6.721, 2.788, 8.451], [2.955, 2.788, 8.451], [5.249, 7.048, 8.451], [-1.883, 2.788, 8.451], [-6.797, 4.982, 8.811], [-4.503, 9.242, 8.811], [-1.959, 4.982, 8.811], [0.335, 9.242, 8.811], [0.584, 0.723, 8.811], [2.879, 4.982, 8.811], [5.173, 9.242, 8.811], [-2.626, 6.793, 8.936], [-0.331, 11.053, 8.936], [2.212, 6.793, 8.936], [-4.92, 2.534, 8.936], [-7.464, 6.793, 8.936], [7.05, 6.793, 8.936], [-0.082, 2.534, 8.936], [-6.504, 5.14, 10.79], [-4.215, 9.4, 10.792], [-1.66, 5.148, 10.76], [0.624, 9.39, 10.787], [0.873, 0.874, 10.795], [3.149, 5.137, 10.789], [5.466, 9.399, 10.782], [-2.352, 6.968, 10.908], [-0.059, 11.221, 10.907], [2.476, 6.966, 10.929], [-4.624, 2.71, 10.91], [-7.191, 6.958, 10.906], [7.315, 6.965, 10.904], [0.199, 2.679, 10.906], [-1.778, 8.043, 11.332], [-8.909, 3.78, 11.322], [3.058, 8.051, 11.316], [-4.058, 3.795, 11.323], [-6.62, 8.042, 11.314], [7.893, 8.043, 11.318], [0.779, 3.784, 11.25], [-4.76, 4.858, 11.481], [-2.473, 9.111, 11.5], [0.122, 4.874, 11.254], [2.373, 9.127, 11.462], [-9.604, 4.846, 11.499], [4.904, 4.851, 11.466], [7.202, 9.112, 11.485], [-5.361, 8.048, 11.574], [-3.067, 12.301, 11.572], [-0.521, 8.044, 11.595], [-7.649, 3.784, 11.57], [2.025, 3.774, 11.585], [4.32, 8.053, 11.566], [-2.8, 3.809, 11.586], [-4.072, 6.623, 11.682], [-1.781, 10.882, 11.679], [0.747, 6.582, 11.721], [-6.355, 2.366, 11.675], [-8.914, 6.621, 11.68], [5.591, 6.616, 11.664], [-1.523, 2.362, 11.68], [-5.05, 8.137, 13.646], [-2.758, 12.406, 13.656], [-0.21, 8.143, 13.649], [-7.347, 3.883, 13.642], [2.29, 3.88, 13.636], [4.621, 8.141, 13.632], [-2.494, 3.905, 13.649], [-3.783, 6.709, 13.656], [-1.506, 10.976, 13.657], [1.013, 6.672, 13.716], [-6.092, 2.455, 13.658], [-8.64, 6.718, 13.661], [5.872, 6.702, 13.645], [-1.272, 2.447, 13.67], [-2.54, 6.71, 14.038], [-0.246, 10.972, 13.979], [2.284, 6.687, 14.002], [-4.836, 2.445, 13.996], [-7.38, 6.707, 13.977], [7.131, 6.7, 13.964], [-0.014, 2.452, 13.988], [-6.741, 5.603, 13.993], [-4.445, 9.86, 13.997], [-1.918, 5.603, 14.161], [0.396, 9.87, 13.996], [0.646, 1.359, 13.97], [2.926, 5.588, 14.063], [-4.208, 1.335, 14.05], [-1.953, 7.82, 14.262], [-9.092, 3.558, 14.246], [2.869, 7.805, 14.187], [-4.244, 3.548, 14.236], [-6.79, 7.81, 14.234], [7.711, 7.808, 14.221], [0.555, 3.555, 14.285], [-4.936, 5.217, 13.796], [-2.645, 9.475, 13.756], [-0.101, 5.285, 14.321], [2.193, 9.486, 13.774], [-9.775, 5.214, 13.74], [4.725, 5.212, 13.784], [-2.412, 0.953, 13.785], [-7.898, 8.361, 17.511], [0.263, 5.539, 17.572], [-11.042, 5.543, 17.519], [-3.809, 6.947, 17.507], [-2.896, 2.689, 17.495], [-4.74, 11.207, 17.503], [-6.96, 4.104, 17.497], [3.418, 8.361, 17.532], [-0.664, 9.795, 17.494], [2.707, 5.994, 19.254], [-1.398, 7.437, 19.229], [-0.473, 3.145, 19.236], [-5.464, 8.828, 19.217], [-4.532, 4.565, 19.209], [5.853, 8.835, 19.233], [-8.601, 5.978, 19.221], [1.757, 10.253, 19.221], [-2.31, 11.668, 19.219], [5.205, 6.35, 22.262], [1.132, 7.769, 22.262], [2.062, 3.51, 22.262], [-2.941, 9.189, 22.262], [-2.011, 4.93, 22.262], [-1.08, 0.671, 22.262], [-6.084, 6.35, 22.262], [-5.153, 2.09, 22.262], [-9.226, 3.51, 22.262], [-7.752, 8.243, 23.875], [0.394, 5.403, 23.875], [-10.894, 5.403, 23.875], [-3.679, 6.823, 23.875], [-2.748, 2.564, 23.875], [-4.609, 11.082, 23.875], [-6.821, 3.983, 23.875], [3.537, 8.243, 23.875], [-0.536, 9.662, 23.875], [2.8, 5.876, 26.273], [-1.274, 7.296, 26.273], [-0.343, 3.037, 26.273], [-5.347, 8.716, 26.273], [-4.416, 4.457, 26.273], [5.942, 8.716, 26.273], [-8.489, 5.876, 26.273], [1.869, 10.136, 26.273], [-2.204, 11.555, 26.273], [5.205, 6.35, 27.886], [1.132, 7.769, 27.886], [2.062, 3.51, 27.886], [-2.941, 9.189, 27.886], [-2.011, 4.93, 27.886], [-1.08, 0.671, 27.886], [-6.084, 6.35, 27.886], [-5.153, 2.09, 27.886], [-9.226, 3.51, 27.886]]}, "structure_relaxed_by_DFT": {"cell_angstrom": [[9.427, 8.518, 0.0], [-12.219, 4.259, 0.0], [0.0, 0.0, 33.386]], "elements": ["Li", "Li", "Li", "Li", "Li", "Li", "Li", "O", "O", "O", "O", "O", "O", "O", "C", "C", "C", "C", "C", "C", "C", "O", "O", "O", "O", "O", "O", "O", "O", "O", "O", "O", "O", "O", "O", "Li", "Li", "Li", "Li", "Li", "Li", "Li", "Li", "Li", "Li", "Li", "Li", "Li", "Li", "O", "O", "O", "O", "O", "O", "O", "C", "C", "C", "C", "C", "C", "C", "O", "O", "O", "O", "O", "O", "O", "O", "O", "O", "O", "O", "O", "O", "Li", "Li", "Li", "Li", "Li", "Li", "Li", "Li", "Li", "Li", "Li", "Li", "Li", "Li", "O", "O", "O", "O", "O", "O", "O", "C", "C", "C", "C", "C", "C", "C", "O", "O", "O", "O", "O", "O", "O", "O", "O", "O", "O", "O", "O", "O", "Li", "Li", "Li", "Li", "Li", "Li", "Li", "Li", "Li", "Li", "Li", "Li", "Li", "Li", "O", "O", "O", "O", "O", "O", "O", "C", "C", "C", "C", "C", "C", "C", "O", "O", "O", "O", "O", "O", "O", "O", "O", "O", "O", "O", "O", "O", "Li", "Li", "Li", "Li", "Li", "Li", "Li", "Bi", "Bi", "Bi", "Bi", "Bi", "Bi", "Bi", "Bi", "Bi", "Bi", "Bi", "Bi", "Bi", "Bi", "Bi", "Bi", "Bi", "Bi", "Bi", "Bi", "Bi", "Bi", "Bi", "Bi", "Bi", "Bi", "Bi", "Bi", "Bi", "Bi", "Bi", "Bi", "Bi", "Bi", "Bi", "Bi", "Bi", "Bi", "Bi", "Bi", "Bi", "Bi", "Bi", "Bi", "Bi", "Bi", "Bi", "Bi", "Bi", "Bi", "Bi", "Bi", "Bi", "Bi"], "positions_angstrom": [[-4.203, 6.586, 5.521], [-1.909, 10.845, 5.521], [0.635, 6.586, 5.521], [-6.498, 2.327, 5.521], [-9.041, 6.586, 5.521], [5.472, 6.586, 5.521], [-1.66, 2.327, 5.521], [-4.88, 8.308, 5.5], [-2.585, 12.568, 5.5], [-0.042, 8.308, 5.5], [-7.174, 4.049, 5.5], [2.502, 4.049, 5.5], [4.796, 8.308, 5.5], [-2.336, 4.049, 5.5], [-6.591, 5.158, 5.733], [-4.296, 9.418, 5.733], [-1.753, 5.158, 5.733], [0.542, 9.418, 5.733], [0.791, 0.899, 5.733], [3.085, 5.158, 5.733], [5.38, 9.418, 5.733], [-2.393, 6.263, 5.687], [-0.099, 10.522, 5.687], [2.445, 6.263, 5.687], [-4.688, 2.003, 5.687], [-7.231, 6.263, 5.687], [-4.937, 10.522, 5.687], [0.15, 2.003, 5.687], [-5.324, 5.168, 6.04], [-3.03, 9.427, 6.04], [-0.486, 5.168, 6.04], [1.808, 9.427, 6.04], [-10.162, 5.168, 6.04], [4.352, 5.168, 6.04], [6.646, 9.427, 6.04], [-1.78, 7.97, 6.153], [-8.913, 3.711, 6.153], [3.058, 7.97, 6.153], [-4.075, 3.711, 6.153], [-6.618, 7.97, 6.153], [7.896, 7.97, 6.153], [0.763, 3.711, 6.153], [-5.063, 5.33, 8.017], [-2.769, 9.59, 8.017], [-0.225, 5.33, 8.017], [2.069, 9.59, 8.017], [-9.901, 5.33, 8.017], [4.613, 5.33, 8.017], [-2.52, 1.071, 8.017], [-1.497, 8.151, 8.146], [-8.629, 3.892, 8.146], [3.341, 8.151, 8.146], [-3.791, 3.892, 8.146], [-6.335, 8.151, 8.146], [8.179, 8.151, 8.146], [1.046, 3.892, 8.146], [-5.085, 8.139, 8.468], [-2.791, 12.398, 8.468], [-0.247, 8.139, 8.468], [-7.38, 3.88, 8.468], [2.296, 3.88, 8.468], [4.591, 8.139, 8.468], [-2.542, 3.88, 8.468], [-4.427, 7.048, 8.451], [-2.132, 11.307, 8.451], [0.411, 7.048, 8.451], [-6.721, 2.788, 8.451], [2.955, 2.788, 8.451], [5.249, 7.048, 8.451], [-1.883, 2.788, 8.451], [-6.797, 4.982, 8.811], [-4.503, 9.242, 8.811], [-1.959, 4.982, 8.811], [0.335, 9.242, 8.811], [0.584, 0.723, 8.811], [2.879, 4.982, 8.811], [5.173, 9.242, 8.811], [-2.626, 6.793, 8.936], [-0.331, 11.053, 8.936], [2.212, 6.793, 8.936], [-4.92, 2.534, 8.936], [-7.464, 6.793, 8.936], [7.05, 6.793, 8.936], [-0.082, 2.534, 8.936], [-6.437, 5.147, 10.763], [-4.14, 9.406, 10.76], [-1.596, 5.145, 10.762], [0.698, 9.406, 10.766], [0.947, 0.89, 10.77], [3.237, 5.145, 10.765], [5.542, 9.406, 10.755], [-2.266, 6.95, 10.89], [0.03, 11.215, 10.893], [2.571, 6.957, 10.897], [-4.559, 2.692, 10.893], [-7.111, 6.951, 10.898], [7.401, 6.951, 10.889], [0.277, 2.696, 10.891], [-1.684, 8.054, 11.23], [-8.815, 3.799, 11.238], [3.157, 8.06, 11.231], [-3.978, 3.797, 11.231], [-6.524, 8.056, 11.23], [7.994, 8.052, 11.218], [0.86, 3.799, 11.232], [-4.638, 4.886, 11.244], [-2.343, 9.144, 11.249], [0.203, 4.89, 11.244], [2.498, 9.151, 11.256], [-9.475, 4.888, 11.264], [5.036, 4.886, 11.252], [7.343, 9.148, 11.232], [-5.271, 8.045, 11.536], [-2.974, 12.292, 11.528], [-0.433, 8.043, 11.549], [-7.564, 3.788, 11.557], [2.109, 3.787, 11.56], [4.411, 8.05, 11.537], [-2.728, 3.788, 11.554], [-4.001, 6.603, 11.672], [-1.703, 10.858, 11.675], [0.834, 6.603, 11.68], [-6.291, 2.352, 11.677], [-8.842, 6.608, 11.691], [5.671, 6.604, 11.67], [-1.459, 2.345, 11.676], [-4.972, 8.237, 13.522], [-2.693, 12.486, 13.511], [-0.15, 8.221, 13.541], [-7.28, 3.974, 13.549], [2.39, 3.962, 13.56], [4.697, 8.234, 13.527], [-2.449, 3.972, 13.548], [-3.73, 6.776, 13.641], [-1.441, 11.036, 13.662], [1.09, 6.753, 13.658], [-6.033, 2.519, 13.664], [-8.568, 6.77, 13.679], [5.936, 6.771, 13.657], [-1.203, 2.516, 13.657], [-2.47, 6.782, 13.967], [-0.175, 11.044, 13.96], [2.357, 6.769, 13.949], [-4.772, 2.527, 13.979], [-7.299, 6.78, 13.966], [7.204, 6.789, 13.941], [0.069, 2.522, 13.935], [-6.66, 5.675, 14.031], [-4.366, 9.949, 13.989], [-1.836, 5.675, 14.028], [0.47, 9.94, 13.978], [0.719, 1.422, 13.911], [2.999, 5.668, 14.038], [-4.132, 1.422, 14.029], [-1.885, 7.89, 14.209], [-9.019, 3.63, 14.217], [2.945, 7.887, 14.128], [-4.188, 3.636, 14.221], [-6.707, 7.892, 14.168], [7.785, 7.904, 14.16], [0.652, 3.621, 14.211], [-4.846, 5.373, 14.235], [-2.558, 9.621, 14.212], [-0.025, 5.351, 14.239], [2.274, 9.61, 14.142], [-9.7, 5.356, 14.192], [4.817, 5.355, 14.195], [-2.319, 1.11, 14.213], [-7.9, 8.336, 17.408], [0.279, 5.494, 17.415], [-11.031, 5.448, 17.391], [-3.831, 6.913, 17.375], [-2.841, 2.614, 17.364], [-4.747, 11.138, 17.46], [-6.95, 4.032, 17.297], [3.459, 8.308, 17.405], [-0.683, 9.717, 17.383], [2.696, 5.959, 19.129], [-1.406, 7.354, 19.093], [-0.43, 3.099, 19.09], [-5.474, 8.748, 19.134], [-4.533, 4.497, 19.03], [5.858, 8.808, 19.144], [-8.57, 5.903, 19.054], [1.768, 10.209, 19.057], [-2.29, 11.604, 19.125], [5.2, 6.38, 21.85], [1.126, 7.799, 21.85], [2.057, 3.54, 21.85], [-2.947, 9.219, 21.85], [-2.016, 4.96, 21.85], [-1.085, 0.701, 21.85], [-6.089, 6.38, 21.85], [-5.158, 2.12, 21.85], [-9.231, 3.54, 21.85], [-7.757, 8.273, 23.463], [0.389, 5.433, 23.463], [-10.899, 5.433, 23.463], [-3.684, 6.853, 23.463], [-2.753, 2.594, 23.463], [-4.615, 11.112, 23.463], [-6.826, 4.013, 23.463], [3.532, 8.273, 23.463], [-0.542, 9.692, 23.463], [2.794, 5.906, 25.861], [-1.279, 7.326, 25.861], [-0.348, 3.067, 25.861], [-5.352, 8.746, 25.861], [-4.421, 4.487, 25.861], [5.937, 8.746, 25.861], [-8.494, 5.906, 25.861], [1.864, 10.166, 25.861], [-2.21, 11.585, 25.861], [5.2, 6.38, 27.474], [1.126, 7.799, 27.474], [2.057, 3.54, 27.474], [-2.947, 9.219, 27.474], [-2.016, 4.96, 27.474], [-1.085, 0.701, 27.474], [-6.089, 6.38, 27.474], [-5.158, 2.12, 27.474], [-9.231, 3.54, 27.474]]}, "notes_on_the_results": {"why_null": "Values of contact_angle_degrees that aren't known to be sound are left out."}, "run_times": ["search of a film's placings with PET-MAD (222 atoms): 243 s on 16 vCPUs (AMD EPYC).", "r²SCAN+rVV10 relaxation of a slab, 5 runs (54 to 222 atoms): 50 to 1,477 s each on 16 vCPUs (AMD EPYC, Intel Xeon).", "r²SCAN+rVV10 relaxation of a joined cell (222 atoms): 276 s on 32 vCPUs (AMD EPYC).", "r²SCAN+rVV10 relaxation of a bare slab, 2 runs (168 atoms): 150 to 216 s each on 16 vCPUs (AMD EPYC, Intel Xeon).", "r²SCAN+rVV10 relaxation of a bare film in the DFT code, 2 runs (54 atoms): 112 to 120 s each on 16 vCPUs (AMD EPYC).", "r²SCAN+rVV10 single point of a crystal (12 atoms): 3 s on 16 vCPUs (AMD EPYC).", "HSE06 single point of a crystal (12 atoms): 8 s on 16 vCPUs (AMD EPYC).", "r²SCAN+rVV10 single point of a joined cell (222 atoms): 116 s on 32 vCPUs (AMD EPYC)."]}